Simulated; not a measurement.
{"material": "amorphous Ca₀.₇Hf₀.₃O₁.₃ on GaN", "family": "amorphous insulators on GaN and silicon carbide", "design": {"channel": "GaN", "host": "Ca", "guest": "Hf", "share": 0.3, "nitrogen": 0}, "what": "one periodic stack of amorphous Ca₀.₇Hf₀.₃O₁.₃ and GaN(0001), with two interfaces", "formula": "Ca35Ga120Hf15H18N120O74", "method": "Quenched from the melt with the learned potential PET-MAD, and partly relaxed in r²SCAN with the channel's inner planes held. The barriers use this stack's line-up, HSE06 edges for the channel, and dielectric-dependent PBE0 edges for the vibrating glass. The channel is two mirrored halves, whose backs are capped with hydrogen and face each other across a gap.", "check_against_measurements": {"summary": "Barriers for holes were compared with 18 photoemission values from three groups, mostly of simple oxides on GaN. A change of insulator within one group's values was 0.63 eV off, against 1.03 eV for predicting no change, but among the metal oxides alone it was hardly better than predicting no change. Barriers for electrons failed the same check (1.6 eV off, no better than no change), and oxynitrides, the interface's own dipole and the other properties are unchecked.", "properties": {"barrier for holes": {"bar": "missed, with an error in a change of 0.63 eV, where 0.5 was allowed and predicting no change gives 1.03", "least_change_taken_as_resolved": "0.65 eV"}}, "failed": {"barrier for electrons": "an error in a change of 1.63 eV, against a bar of 0.50 and 1.60 for predicting no change"}}, "known_limit": "Against 12 measured cases on GaN and SiC, ten of this method's conduction edges were within about 0.8 eV, as often high as low. MgO's was about 3 eV too low, and that of an oxide of Al and Ti 1.5 eV too high. So a change in the barrier for electrons between insulators was no better than predicting none.", "caveats": ["By our own rule, a cell is partly crystallised if its cations' strongest Bragg peak is over half a perfect crystal's. Glassy ones have 0.15 to 0.4 of it, and some lie between.", "The hybrid's gaps of these glasses can miss those of real films by about 2 eV either way. Silica's is 9.9 eV against a measured 8.9 (Afanas'ev and Stesmans, 2000), and MgO's barriers on GaN are 2.3 eV for holes and 0.1 for electrons, against a measured 1.2 and 2.8 (Supardan and colleagues, 2019)."], "quench_ps": 13.8, "partly_crystallised": false, "strongest_bragg_peak_of_the_cations": 0.283, "barriers_ev": {"electrons": 1.389, "holes": 0.999}, "r2scan_gap_at_one_k_point_ev": 2.322, "largest_force_left_ev_angstrom": 0.174, "structure_from_learned_potential": {"lattice_angstrom": [[9.567, 5.524, 0.0], [-9.567, 5.524, 0.0], [0.0, 0.0, 49.018]], "sites_fractional": [["Ga", 0.007, 0.5056, 0.5639], ["Ga", 0.1647, 0.8339, 0.5739], ["Ga", 0.0137, 0.0257, 0.5712], ["Ga", 0.1587, 0.3156, 0.571], ["Ga", 0.3311, 0.6605, 0.5716], ["Ga", 0.3453, 0.1757, 0.5733], ["Ga", 0.4966, 0.5001, 0.575], ["Ga", 0.6772, 0.8395, 0.5746], ["Ga", 0.4924, 0.9919, 0.5746], ["Ga", 0.6721, 0.3323, 0.5745], ["Ga", 0.8357, 0.6738, 0.566], ["Ga", 0.8275, 0.1609, 0.5753], ["N", 0.1704, 0.673, 0.5576], ["N", 0.3311, 0.0002, 0.56], ["N", 0.1827, 0.1695, 0.5558], ["N", 0.3271, 0.4893, 0.5594], ["N", 0.5037, 0.8298, 0.5604], ["N", 0.5123, 0.3423, 0.5601], ["N", 0.6652, 0.6671, 0.5599], ["N", 0.838, 0.0054, 0.5591], ["N", 0.6638, 0.1628, 0.5604], ["N", 0.8375, 0.5051, 0.5593], ["N", 0.0011, 0.8448, 0.5601], ["N", 0.9965, 0.3317, 0.5604], ["Ga", 0.17, 0.6703, 0.518], ["Ga", 0.3339, 0.0012, 0.5203], ["Ga", 0.1693, 0.1668, 0.5176], ["Ga", 0.333, 0.4982, 0.5197], ["Ga", 0.5013, 0.8341, 0.5204], ["Ga", 0.501, 0.3344, 0.5203], ["Ga", 0.6636, 0.6666, 0.5194], ["Ga", 0.8332, 0.0002, 0.5196], ["Ga", 0.6656, 0.1653, 0.5206], ["Ga", 0.8309, 0.4986, 0.518], ["Ga", 0.0027, 0.8371, 0.5192], ["Ga", 0.9991, 0.33, 0.5188], ["N", 0.0, 0.5, 0.5064], ["N", 0.1667, 0.8333, 0.5064], ["N", 0.0, 0.0, 0.5064], ["N", 0.1667, 0.3333, 0.5064], ["N", 0.3333, 0.6667, 0.5064], ["N", 0.3333, 0.1667, 0.5064], ["N", 0.5, 0.5, 0.5064], ["N", 0.6667, 0.8333, 0.5064], ["N", 0.5, 0.0, 0.5064], ["N", 0.6667, 0.3333, 0.5064], ["N", 0.8333, 0.6667, 0.5064], ["N", 0.8333, 0.1667, 0.5064], ["Ga", 0.0, 0.5, 0.4664], ["Ga", 0.1667, 0.8333, 0.4664], ["Ga", 0.0, 0.0, 0.4664], ["Ga", 0.1667, 0.3333, 0.4664], ["Ga", 0.3333, 0.6667, 0.4664], ["Ga", 0.3333, 0.1667, 0.4664], ["Ga", 0.5, 0.5, 0.4664], ["Ga", 0.6667, 0.8333, 0.4664], ["Ga", 0.5, 0.0, 0.4664], ["Ga", 0.6667, 0.3333, 0.4664], ["Ga", 0.8333, 0.6667, 0.4664], ["Ga", 0.8333, 0.1667, 0.4664], ["N", 0.1667, 0.6667, 0.4534], ["N", 0.3333, 1.0, 0.4534], ["N", 0.1667, 0.1667, 0.4534], ["N", 0.3333, 0.5, 0.4534], ["N", 0.5, 0.8333, 0.4534], ["N", 0.5, 0.3333, 0.4534], ["N", 0.6667, 0.6667, 0.4534], ["N", 0.8333, 1.0, 0.4534], ["N", 0.6667, 0.1667, 0.4534], ["N", 0.8333, 0.5, 0.4534], ["N", 0.0, 0.8333, 0.4534], ["N", 1.0, 0.3333, 0.4534], ["Ga", 0.1667, 0.6667, 0.4134], ["Ga", 0.3333, 1.0, 0.4134], ["Ga", 0.1667, 0.1667, 0.4134], ["Ga", 0.3333, 0.5, 0.4134], ["Ga", 0.5, 0.8333, 0.4134], ["Ga", 0.5, 0.3333, 0.4134], ["Ga", 0.6667, 0.6667, 0.4134], ["Ga", 0.8333, 1.0, 0.4134], ["Ga", 0.6667, 0.1667, 0.4134], ["Ga", 0.8333, 0.5, 0.4134], ["Ga", 0.0, 0.8333, 0.4134], ["Ga", 1.0, 0.3333, 0.4134], ["N", 0.0, 0.5, 0.4004], ["N", 0.1667, 0.8333, 0.4004], ["N", 0.0, 0.0, 0.4004], ["N", 0.1667, 0.3333, 0.4004], ["N", 0.3333, 0.6667, 0.4004], ["N", 0.3333, 0.1667, 0.4004], ["N", 0.5, 0.5, 0.4004], ["N", 0.6667, 0.8333, 0.4004], ["N", 0.5, 0.0, 0.4004], ["N", 0.6667, 0.3333, 0.4004], ["N", 0.8333, 0.6667, 0.4004], ["N", 0.8333, 0.1667, 0.4004], ["Ga", 0.0, 0.5, 0.3605], ["Ga", 0.1667, 0.8333, 0.3605], ["Ga", 0.0, 0.0, 0.3605], ["Ga", 0.1667, 0.3333, 0.3605], ["Ga", 0.3333, 0.6667, 0.3605], ["Ga", 0.3333, 0.1667, 0.3605], ["Ga", 0.5, 0.5, 0.3605], ["Ga", 0.6667, 0.8333, 0.3605], ["Ga", 0.5, 0.0, 0.3605], ["Ga", 0.6667, 0.3333, 0.3605], ["Ga", 0.8333, 0.6667, 0.3605], ["Ga", 0.8333, 0.1667, 0.3605], ["N", 0.1667, 0.6667, 0.3474], ["N", 0.3333, 1.0, 0.3474], ["N", 0.1667, 0.1667, 0.3474], ["N", 0.3333, 0.5, 0.3474], ["N", 0.5, 0.8333, 0.3474], ["N", 0.5, 0.3333, 0.3474], ["N", 0.6667, 0.6667, 0.3474], ["N", 0.8333, 1.0, 0.3474], ["N", 0.6667, 0.1667, 0.3474], ["N", 0.8333, 0.5, 0.3474], ["N", 0.0, 0.8333, 0.3474], ["N", 1.0, 0.3333, 0.3474], ["H", 0.3333, 1.0, 0.3266], ["H", 0.1667, 0.1667, 0.3266], ["H", 0.3333, 0.5, 0.3266], ["H", 0.5, 0.8333, 0.3266], ["H", 0.6667, 0.6667, 0.3266], ["H", 0.6667, 0.1667, 0.3266], ["H", 0.8333, 0.5, 0.3266], ["H", 0.0, 0.8333, 0.3266], ["H", 1.0, 0.3333, 0.3266], ["Ga", 0.0005, 0.5041, 0.0013], ["Ga", 0.1684, 0.8383, 0.9984], ["Ga", 0.001, 0.0023, 0.9989], ["Ga", 0.1646, 0.331, 0.0021], ["Ga", 0.3298, 0.6725, 0.9996], ["Ga", 0.3364, 0.1686, 0.0016], ["Ga", 0.5054, 0.5048, 0.005], ["Ga", 0.6689, 0.8373, 0.9979], ["Ga", 0.5008, 0.0016, 0.9989], ["Ga", 0.6711, 0.3396, 0.0025], ["Ga", 0.8358, 0.6737, 0.9995], ["Ga", 0.835, 0.1705, 0.9978], ["N", 0.1665, 0.6713, 0.0133], ["N", 0.3365, 0.0009, 0.0133], ["N", 0.1677, 0.1659, 0.0135], ["N", 0.3319, 0.5041, 0.0131], ["N", 0.5009, 0.8351, 0.0116], ["N", 0.5024, 0.335, 0.0147], ["N", 0.6712, 0.6759, 0.0139], ["N", 0.8344, 0.0044, 0.0119], ["N", 0.6683, 0.1686, 0.0125], ["N", 0.8346, 0.5071, 0.0137], ["N", 0.0026, 0.8379, 0.0128], ["N", 0.9988, 0.3344, 0.0131], ["Ga", 0.167, 0.6679, 0.0529], ["Ga", 0.3337, 0.9991, 0.0528], ["Ga", 0.1663, 0.1655, 0.0532], ["Ga", 0.3324, 0.501, 0.0533], ["Ga", 0.5007, 0.8336, 0.0522], ["Ga", 0.5001, 0.3326, 0.0541], ["Ga", 0.669, 0.6697, 0.0534], ["Ga", 0.8336, 0.0007, 0.0521], ["Ga", 0.6671, 0.1661, 0.0526], ["Ga", 0.8338, 0.5018, 0.0533], ["Ga", 0.0008, 0.8341, 0.0525], ["Ga", 0.9989, 0.3328, 0.053], ["N", 0.0, 0.5, 0.066], ["N", 0.1667, 0.8333, 0.066], ["N", 0.0, 0.0, 0.066], ["N", 0.1667, 0.3333, 0.066], ["N", 0.3333, 0.6667, 0.066], ["N", 0.3333, 0.1667, 0.066], ["N", 0.5, 0.5, 0.066], ["N", 0.6667, 0.8333, 0.066], ["N", 0.5, 0.0, 0.066], ["N", 0.6667, 0.3333, 0.066], ["N", 0.8333, 0.6667, 0.066], ["N", 0.8333, 0.1667, 0.066], ["Ga", 0.0, 0.5, 0.106], ["Ga", 0.1667, 0.8333, 0.106], ["Ga", 0.0, 0.0, 0.106], ["Ga", 0.1667, 0.3333, 0.106], ["Ga", 0.3333, 0.6667, 0.106], ["Ga", 0.3333, 0.1667, 0.106], ["Ga", 0.5, 0.5, 0.106], ["Ga", 0.6667, 0.8333, 0.106], ["Ga", 0.5, 0.0, 0.106], ["Ga", 0.6667, 0.3333, 0.106], ["Ga", 0.8333, 0.6667, 0.106], ["Ga", 0.8333, 0.1667, 0.106], ["N", 0.1667, 0.6667, 0.119], ["N", 0.3333, 1.0, 0.119], ["N", 0.1667, 0.1667, 0.119], ["N", 0.3333, 0.5, 0.119], ["N", 0.5, 0.8333, 0.119], ["N", 0.5, 0.3333, 0.119], ["N", 0.6667, 0.6667, 0.119], ["N", 0.8333, 1.0, 0.119], ["N", 0.6667, 0.1667, 0.119], ["N", 0.8333, 0.5, 0.119], ["N", 0.0, 0.8333, 0.119], ["N", 1.0, 0.3333, 0.119], ["Ga", 0.1667, 0.6667, 0.159], ["Ga", 0.3333, 1.0, 0.159], ["Ga", 0.1667, 0.1667, 0.159], ["Ga", 0.3333, 0.5, 0.159], ["Ga", 0.5, 0.8333, 0.159], ["Ga", 0.5, 0.3333, 0.159], ["Ga", 0.6667, 0.6667, 0.159], ["Ga", 0.8333, 1.0, 0.159], ["Ga", 0.6667, 0.1667, 0.159], ["Ga", 0.8333, 0.5, 0.159], ["Ga", 0.0, 0.8333, 0.159], ["Ga", 1.0, 0.3333, 0.159], ["N", 0.0, 0.5, 0.172], ["N", 0.1667, 0.8333, 0.172], ["N", 0.0, 0.0, 0.172], ["N", 0.1667, 0.3333, 0.172], ["N", 0.3333, 0.6667, 0.172], ["N", 0.3333, 0.1667, 0.172], ["N", 0.5, 0.5, 0.172], ["N", 0.6667, 0.8333, 0.172], ["N", 0.5, 0.0, 0.172], ["N", 0.6667, 0.3333, 0.172], ["N", 0.8333, 0.6667, 0.172], ["N", 0.8333, 0.1667, 0.172], ["Ga", 0.0, 0.5, 0.2119], ["Ga", 0.1667, 0.8333, 0.2119], ["Ga", 0.0, 0.0, 0.2119], ["Ga", 0.1667, 0.3333, 0.2119], ["Ga", 0.3333, 0.6667, 0.2119], ["Ga", 0.3333, 0.1667, 0.2119], ["Ga", 0.5, 0.5, 0.2119], ["Ga", 0.6667, 0.8333, 0.2119], ["Ga", 0.5, 0.0, 0.2119], ["Ga", 0.6667, 0.3333, 0.2119], ["Ga", 0.8333, 0.6667, 0.2119], ["Ga", 0.8333, 0.1667, 0.2119], ["N", 0.1667, 0.6667, 0.225], ["N", 0.3333, 1.0, 0.225], ["N", 0.1667, 0.1667, 0.225], ["N", 0.3333, 0.5, 0.225], ["N", 0.5, 0.8333, 0.225], ["N", 0.5, 0.3333, 0.225], ["N", 0.6667, 0.6667, 0.225], ["N", 0.8333, 1.0, 0.225], ["N", 0.6667, 0.1667, 0.225], ["N", 0.8333, 0.5, 0.225], ["N", 0.0, 0.8333, 0.225], ["N", 1.0, 0.3333, 0.225], ["H", 0.3333, 1.0, 0.2458], ["H", 0.1667, 0.1667, 0.2458], ["H", 0.3333, 0.5, 0.2458], ["H", 0.5, 0.8333, 0.2458], ["H", 0.6667, 0.6667, 0.2458], ["H", 0.6667, 0.1667, 0.2458], ["H", 0.8333, 0.5, 0.2458], ["H", 0.0, 0.8333, 0.2458], ["H", 1.0, 0.3333, 0.2458], ["Ca", 0.8458, 0.9457, 0.7309], ["O", 0.9204, 0.5313, 0.7618], ["O", 0.2737, 0.6745, 0.8508], ["O", 0.4723, 0.0871, 0.6715], ["Ca", 0.5566, 0.3845, 0.6328], ["O", 0.5245, 0.6605, 0.8518], ["O", 0.1705, 0.9937, 0.8489], ["O", 0.9882, 0.5053, 0.9643], ["O", 0.5457, 0.8747, 0.9037], ["O", 0.6813, 0.1881, 0.9188], ["Hf", 0.8671, 0.3675, 0.9368], ["Ca", 0.2752, 0.0025, 0.6315], ["O", 0.8336, 0.0049, 0.9128], ["O", 0.3647, 0.3861, 0.8151], ["Ca", 0.1823, 0.0195, 0.938], ["O", 0.8604, 0.8073, 0.8588], ["Ca", 0.9727, 0.242, 0.6882], ["O", 0.4928, 0.5185, 0.6121], ["Ca", 0.6725, 0.8096, 0.7904], ["O", 0.5224, 0.0163, 0.9602], ["O", 0.2966, 0.6249, 0.607], ["O", 0.6789, 0.7256, 0.7428], ["O", 0.1325, 0.423, 0.768], ["Ca", 0.6666, 0.2902, 0.6951], ["O", 0.262, 0.239, 0.7592], ["Ca", 0.3943, 0.6646, 0.8877], ["O", 0.1945, 0.1843, 0.9048], ["O", 0.7994, 0.2591, 0.6663], ["O", 0.5442, 0.397, 0.6785], ["O", 0.6803, 0.3484, 0.9636], ["Ca", 0.4861, 0.9565, 0.8026], ["O", 0.1213, 0.428, 0.8241], ["Ca", 0.1916, 0.679, 0.6369], ["O", 0.9043, 0.8633, 0.7758], ["Hf", 0.8936, 0.6832, 0.8862], ["Ca", 0.64, 0.5473, 0.8392], ["O", 0.182, 0.3295, 0.9644], ["O", 0.1716, 0.0996, 0.6568], ["O", 0.027, 0.393, 0.9148], ["Ca", 0.4979, 0.7171, 0.6287], ["O", 0.068, 0.1711, 0.6006], ["O", 0.3927, 0.7626, 0.6644], ["O", 0.248, 0.7683, 0.7696], ["Ca", 0.6544, 0.5174, 0.9359], ["O", 0.694, 0.604, 0.7951], ["O", 0.4539, 0.1341, 0.7875], ["Ca", 0.1439, 0.2675, 0.7992], ["O", 0.8428, 0.2609, 0.7892], ["O", 0.9401, 0.7604, 0.7246], ["O", 0.1227, 0.8011, 0.6096], ["Ca", 0.0495, 0.9154, 0.6877], ["O", 0.4191, 0.5085, 0.9152], ["Ca", 0.3367, 0.2009, 0.6893], ["O", 0.3151, 0.656, 0.9607], ["O", 0.4175, 0.6458, 0.7934], ["Ca", 0.026, 0.1978, 0.9329], ["O", 0.502, 0.2997, 0.9147], ["Ca", 0.6566, 0.3028, 0.7703], ["Hf", 0.9295, 0.3454, 0.7499], ["Ca", 0.3738, 0.1616, 0.8299], ["O", 0.4047, 0.9791, 0.8419], ["O", 0.0871, 0.7478, 0.8215], ["Hf", 0.2154, 0.8287, 0.8519], ["O", 0.6845, 0.8631, 0.9595], ["Ca", 0.0331, 0.0335, 0.8744], ["Hf", 0.8094, 0.6619, 0.758], ["Ca", 0.4746, 0.4734, 0.7748], ["O", 0.8049, 0.5264, 0.8603], ["O", 0.1748, 0.8193, 0.6694], ["O", 0.8197, 0.1537, 0.6125], ["O", 0.8891, 0.9933, 0.6834], ["Ca", 0.2258, 0.2986, 0.634], ["O", 0.6862, 0.9752, 0.8237], ["Ca", 0.9798, 0.8741, 0.8191], ["Hf", 0.5273, 0.1928, 0.9442], ["Hf", 0.846, 0.8455, 0.9368], ["O", 0.9867, 0.1068, 0.8287], ["O", 0.0039, 0.8743, 0.9116], ["O", 0.6357, 0.4624, 0.7444], ["Hf", 0.3449, 0.5002, 0.9517], ["O", 0.3613, 0.2101, 0.6102], ["Hf", 0.3353, 0.5416, 0.8309], ["Ca", 0.6923, 0.8671, 0.8688], ["O", 0.838, 0.5046, 0.9146], ["Ca", 0.6795, 0.3135, 0.8786], ["O", 0.3625, 0.1695, 0.9645], ["O", 0.0564, 0.4557, 0.7168], ["Ca", 0.053, 0.4521, 0.8675], ["O", 0.712, 0.8492, 0.6113], ["O", 0.8237, 0.6941, 0.9626], ["O", 0.7418, 0.2515, 0.7337], ["Ca", 0.1273, 0.6762, 0.9355], ["O", 0.5584, 0.8898, 0.7631], ["Hf", 0.3872, 0.7197, 0.7554], ["O", 0.12, 0.4319, 0.652], ["O", 0.2726, 0.4319, 0.8691], ["Ca", 0.9161, 0.3651, 0.6307], ["Ca", 0.0884, 0.5805, 0.797], ["O", 0.1789, 0.8487, 0.9616], ["O", 0.4558, 0.9682, 0.6108], ["Ca", 0.6279, 0.112, 0.6368], ["Ca", 0.568, 0.5529, 0.7121], ["O", 0.8355, 0.2595, 0.8573], ["Hf", 0.3515, 0.8961, 0.6887], ["O", 0.84, 0.1861, 0.9595], ["O", 0.1003, 0.7173, 0.8867], ["O", 0.271, 0.9963, 0.7143], ["Hf", 0.8464, 0.1675, 0.8245], ["O", 0.2281, 0.3288, 0.6973], ["O", 0.5084, 0.512, 0.9679], ["O", 0.9807, 0.1939, 0.7358], ["O", 0.3769, 0.5386, 0.7357], ["O", 0.7353, 0.6967, 0.9079], ["Ca", 0.272, 0.0264, 0.759], ["Ca", 0.0888, 0.677, 0.7305], ["Hf", 0.1945, 0.3405, 0.737], ["Hf", 0.6631, 0.9966, 0.9325], ["O", 0.0008, 0.0086, 0.961], ["O", 0.4892, 0.3301, 0.861], ["Ca", 0.2548, 0.5515, 0.6898], ["Ca", 0.8932, 0.0156, 0.6353], ["O", 0.7114, 0.3486, 0.6111], ["Hf", 0.3655, 0.3427, 0.8895], ["O", 0.3215, 0.7516, 0.7177]]}, "structure_after_r2scan": {"lattice_angstrom": [[9.567, 5.524, 0.0], [-9.567, 5.524, 0.0], [0.0, 0.0, 49.018]], "sites_fractional": [["Ga", 0.003, 0.502, 0.5648], ["Ga", 0.1634, 0.8305, 0.5732], ["Ga", 0.0097, 0.0224, 0.5709], ["Ga", 0.1551, 0.3135, 0.5712], ["Ga", 0.3353, 0.6627, 0.5719], ["Ga", 0.338, 0.1694, 0.5731], ["Ga", 0.4941, 0.4937, 0.5755], ["Ga", 0.6697, 0.8346, 0.5751], ["Ga", 0.4943, 0.9992, 0.575], ["Ga", 0.674, 0.3356, 0.574], ["Ga", 0.833, 0.6709, 0.5668], ["Ga", 0.8231, 0.1556, 0.5772], ["N", 0.1695, 0.6679, 0.5582], ["N", 0.3285, 0.9976, 0.5596], ["N", 0.178, 0.168, 0.5556], ["N", 0.3257, 0.4879, 0.5599], ["N", 0.5032, 0.8346, 0.5604], ["N", 0.5073, 0.3358, 0.5602], ["N", 0.6617, 0.6634, 0.5602], ["N", 0.8326, 0.0005, 0.5597], ["N", 0.6658, 0.1656, 0.5605], ["N", 0.8373, 0.5057, 0.5581], ["N", 0.9989, 0.8421, 0.5602], ["N", 0.9925, 0.3279, 0.5609], ["Ga", 0.1695, 0.6692, 0.5185], ["Ga", 0.3337, 0.0008, 0.5202], ["Ga", 0.1691, 0.1668, 0.5177], ["Ga", 0.3327, 0.4978, 0.5202], ["Ga", 0.5015, 0.8353, 0.5206], ["Ga", 0.5005, 0.3336, 0.5205], ["Ga", 0.6633, 0.6663, 0.5197], ["Ga", 0.8321, 0.9998, 0.5201], ["Ga", 0.6661, 0.1657, 0.5209], ["Ga", 0.8313, 0.499, 0.518], ["Ga", 0.0018, 0.8366, 0.5194], ["Ga", 0.9983, 0.3295, 0.5193], ["N", 0.0, 0.5, 0.5064], ["N", 0.1667, 0.8333, 0.5064], ["N", 0.0, 0.0, 0.5064], ["N", 0.1667, 0.3333, 0.5064], ["N", 0.3333, 0.6667, 0.5064], ["N", 0.3333, 0.1667, 0.5064], ["N", 0.5, 0.5, 0.5064], ["N", 0.6667, 0.8333, 0.5064], ["N", 0.5, 0.0, 0.5064], ["N", 0.6667, 0.3333, 0.5064], ["N", 0.8333, 0.6667, 0.5064], ["N", 0.8333, 0.1667, 0.5064], ["Ga", 0.0, 0.5, 0.4664], ["Ga", 0.1667, 0.8333, 0.4664], ["Ga", 0.0, 0.0, 0.4664], ["Ga", 0.1667, 0.3333, 0.4664], ["Ga", 0.3333, 0.6667, 0.4664], ["Ga", 0.3333, 0.1667, 0.4664], ["Ga", 0.5, 0.5, 0.4664], ["Ga", 0.6667, 0.8333, 0.4664], ["Ga", 0.5, 0.0, 0.4664], ["Ga", 0.6667, 0.3333, 0.4664], ["Ga", 0.8333, 0.6667, 0.4664], ["Ga", 0.8333, 0.1667, 0.4664], ["N", 0.1667, 0.6667, 0.4534], ["N", 0.3333, 1.0, 0.4534], ["N", 0.1667, 0.1667, 0.4534], ["N", 0.3333, 0.5, 0.4534], ["N", 0.5, 0.8333, 0.4534], ["N", 0.5, 0.3333, 0.4534], ["N", 0.6667, 0.6667, 0.4534], ["N", 0.8333, 1.0, 0.4534], ["N", 0.6667, 0.1667, 0.4534], ["N", 0.8333, 0.5, 0.4534], ["N", 0.0, 0.8333, 0.4534], ["N", 1.0, 0.3333, 0.4534], ["Ga", 0.1667, 0.6667, 0.4134], ["Ga", 0.3333, 1.0, 0.4134], ["Ga", 0.1667, 0.1667, 0.4134], ["Ga", 0.3333, 0.5, 0.4134], ["Ga", 0.5, 0.8333, 0.4134], ["Ga", 0.5, 0.3333, 0.4134], ["Ga", 0.6667, 0.6667, 0.4134], ["Ga", 0.8333, 1.0, 0.4134], ["Ga", 0.6667, 0.1667, 0.4134], ["Ga", 0.8333, 0.5, 0.4134], ["Ga", 0.0, 0.8333, 0.4134], ["Ga", 1.0, 0.3333, 0.4134], ["N", 0.0, 0.5, 0.4004], ["N", 0.1667, 0.8333, 0.4004], ["N", 0.0, 0.0, 0.4004], ["N", 0.1667, 0.3333, 0.4004], ["N", 0.3333, 0.6667, 0.4004], ["N", 0.3333, 0.1667, 0.4004], ["N", 0.5, 0.5, 0.4004], ["N", 0.6667, 0.8333, 0.4004], ["N", 0.5, 0.0, 0.4004], ["N", 0.6667, 0.3333, 0.4004], ["N", 0.8333, 0.6667, 0.4004], ["N", 0.8333, 0.1667, 0.4004], ["Ga", 0.0, 0.5, 0.3605], ["Ga", 0.1667, 0.8333, 0.3605], ["Ga", 0.0, 0.0, 0.3605], ["Ga", 0.1667, 0.3333, 0.3605], ["Ga", 0.3333, 0.6667, 0.3605], ["Ga", 0.3333, 0.1667, 0.3605], ["Ga", 0.5, 0.5, 0.3605], ["Ga", 0.6667, 0.8333, 0.3605], ["Ga", 0.5, 0.0, 0.3605], ["Ga", 0.6667, 0.3333, 0.3605], ["Ga", 0.8333, 0.6667, 0.3605], ["Ga", 0.8333, 0.1667, 0.3605], ["N", 0.1667, 0.6667, 0.3474], ["N", 0.3333, 1.0, 0.3474], ["N", 0.1667, 0.1667, 0.3474], ["N", 0.3333, 0.5, 0.3474], ["N", 0.5, 0.8333, 0.3474], ["N", 0.5, 0.3333, 0.3474], ["N", 0.6667, 0.6667, 0.3474], ["N", 0.8333, 1.0, 0.3474], ["N", 0.6667, 0.1667, 0.3474], ["N", 0.8333, 0.5, 0.3474], ["N", 0.0, 0.8333, 0.3474], ["N", 1.0, 0.3333, 0.3474], ["H", 0.3333, 1.0, 0.3266], ["H", 0.1667, 0.1667, 0.3266], ["H", 0.3333, 0.5, 0.3266], ["H", 0.5, 0.8333, 0.3266], ["H", 0.6667, 0.6667, 0.3266], ["H", 0.6667, 0.1667, 0.3266], ["H", 0.8333, 0.5, 0.3266], ["H", 0.0, 0.8333, 0.3266], ["H", 1.0, 0.3333, 0.3266], ["Ga", 0.0004, 0.5013, 0.0003], ["Ga", 0.1686, 0.8346, 0.9985], ["Ga", 0.9995, 0.9982, 0.9988], ["Ga", 0.1642, 0.3288, 0.0018], ["Ga", 0.3305, 0.6693, 0.9997], ["Ga", 0.3357, 0.1653, 0.0017], ["Ga", 0.5037, 0.5019, 0.0044], ["Ga", 0.6678, 0.834, 0.9979], ["Ga", 0.5002, 0.9969, 0.9992], ["Ga", 0.6702, 0.336, 0.0024], ["Ga", 0.8348, 0.6696, 0.9995], ["Ga", 0.8341, 0.167, 0.9979], ["N", 0.1659, 0.6675, 0.0131], ["N", 0.3363, 0.9978, 0.0134], ["N", 0.1667, 0.163, 0.0132], ["N", 0.3314, 0.5006, 0.0135], ["N", 0.5013, 0.8323, 0.0121], ["N", 0.5021, 0.3329, 0.0145], ["N", 0.6703, 0.6724, 0.0136], ["N", 0.8336, 0.0011, 0.0119], ["N", 0.6676, 0.1656, 0.0125], ["N", 0.8345, 0.5034, 0.0135], ["N", 0.0018, 0.8345, 0.0127], ["N", 0.9985, 0.3322, 0.0129], ["Ga", 0.1666, 0.6673, 0.0527], ["Ga", 0.3336, 0.9987, 0.0528], ["Ga", 0.1661, 0.1653, 0.053], ["Ga", 0.3323, 0.5005, 0.0533], ["Ga", 0.5006, 0.8332, 0.0524], ["Ga", 0.5002, 0.3326, 0.0539], ["Ga", 0.6687, 0.6692, 0.0531], ["Ga", 0.8335, 0.0003, 0.052], ["Ga", 0.6669, 0.1657, 0.0526], ["Ga", 0.8339, 0.5014, 0.0531], ["Ga", 0.0007, 0.8338, 0.0524], ["Ga", 0.9989, 0.3328, 0.0527], ["N", 0.0, 0.5, 0.066], ["N", 0.1667, 0.8333, 0.066], ["N", 0.0, 0.0, 0.066], ["N", 0.1667, 0.3333, 0.066], ["N", 0.3333, 0.6667, 0.066], ["N", 0.3333, 0.1667, 0.066], ["N", 0.5, 0.5, 0.066], ["N", 0.6667, 0.8333, 0.066], ["N", 0.5, 0.0, 0.066], ["N", 0.6667, 0.3333, 0.066], ["N", 0.8333, 0.6667, 0.066], ["N", 0.8333, 0.1667, 0.066], ["Ga", 0.0, 0.5, 0.106], ["Ga", 0.1667, 0.8333, 0.106], ["Ga", 0.0, 0.0, 0.106], ["Ga", 0.1667, 0.3333, 0.106], ["Ga", 0.3333, 0.6667, 0.106], ["Ga", 0.3333, 0.1667, 0.106], ["Ga", 0.5, 0.5, 0.106], ["Ga", 0.6667, 0.8333, 0.106], ["Ga", 0.5, 0.0, 0.106], ["Ga", 0.6667, 0.3333, 0.106], ["Ga", 0.8333, 0.6667, 0.106], ["Ga", 0.8333, 0.1667, 0.106], ["N", 0.1667, 0.6667, 0.119], ["N", 0.3333, 1.0, 0.119], ["N", 0.1667, 0.1667, 0.119], ["N", 0.3333, 0.5, 0.119], ["N", 0.5, 0.8333, 0.119], ["N", 0.5, 0.3333, 0.119], ["N", 0.6667, 0.6667, 0.119], ["N", 0.8333, 1.0, 0.119], ["N", 0.6667, 0.1667, 0.119], ["N", 0.8333, 0.5, 0.119], ["N", 0.0, 0.8333, 0.119], ["N", 1.0, 0.3333, 0.119], ["Ga", 0.1667, 0.6667, 0.159], ["Ga", 0.3333, 1.0, 0.159], ["Ga", 0.1667, 0.1667, 0.159], ["Ga", 0.3333, 0.5, 0.159], ["Ga", 0.5, 0.8333, 0.159], ["Ga", 0.5, 0.3333, 0.159], ["Ga", 0.6667, 0.6667, 0.159], ["Ga", 0.8333, 1.0, 0.159], ["Ga", 0.6667, 0.1667, 0.159], ["Ga", 0.8333, 0.5, 0.159], ["Ga", 0.0, 0.8333, 0.159], ["Ga", 1.0, 0.3333, 0.159], ["N", 0.0, 0.5, 0.172], ["N", 0.1667, 0.8333, 0.172], ["N", 0.0, 0.0, 0.172], ["N", 0.1667, 0.3333, 0.172], ["N", 0.3333, 0.6667, 0.172], ["N", 0.3333, 0.1667, 0.172], ["N", 0.5, 0.5, 0.172], ["N", 0.6667, 0.8333, 0.172], ["N", 0.5, 0.0, 0.172], ["N", 0.6667, 0.3333, 0.172], ["N", 0.8333, 0.6667, 0.172], ["N", 0.8333, 0.1667, 0.172], ["Ga", 0.0, 0.5, 0.2119], ["Ga", 0.1667, 0.8333, 0.2119], ["Ga", 0.0, 0.0, 0.2119], ["Ga", 0.1667, 0.3333, 0.2119], ["Ga", 0.3333, 0.6667, 0.2119], ["Ga", 0.3333, 0.1667, 0.2119], ["Ga", 0.5, 0.5, 0.2119], ["Ga", 0.6667, 0.8333, 0.2119], ["Ga", 0.5, 0.0, 0.2119], ["Ga", 0.6667, 0.3333, 0.2119], ["Ga", 0.8333, 0.6667, 0.2119], ["Ga", 0.8333, 0.1667, 0.2119], ["N", 0.1667, 0.6667, 0.225], ["N", 0.3333, 1.0, 0.225], ["N", 0.1667, 0.1667, 0.225], ["N", 0.3333, 0.5, 0.225], ["N", 0.5, 0.8333, 0.225], ["N", 0.5, 0.3333, 0.225], ["N", 0.6667, 0.6667, 0.225], ["N", 0.8333, 1.0, 0.225], ["N", 0.6667, 0.1667, 0.225], ["N", 0.8333, 0.5, 0.225], ["N", 0.0, 0.8333, 0.225], ["N", 1.0, 0.3333, 0.225], ["H", 0.3333, 1.0, 0.2458], ["H", 0.1667, 0.1667, 0.2458], ["H", 0.3333, 0.5, 0.2458], ["H", 0.5, 0.8333, 0.2458], ["H", 0.6667, 0.6667, 0.2458], ["H", 0.6667, 0.1667, 0.2458], ["H", 0.8333, 0.5, 0.2458], ["H", 0.0, 0.8333, 0.2458], ["H", 1.0, 0.3333, 0.2458], ["Ca", 0.7929, 0.8916, 0.7306], ["O", 0.8673, 0.4846, 0.7597], ["O", 0.2379, 0.631, 0.8496], ["O", 0.4225, 0.054, 0.6722], ["Ca", 0.5332, 0.34, 0.6319], ["O", 0.5016, 0.6386, 0.8446], ["O", 0.1444, 0.9556, 0.8478], ["O", 0.9823, 0.4952, 0.9632], ["O", 0.5369, 0.8522, 0.9025], ["O", 0.6713, 0.1689, 0.9188], ["Hf", 0.8595, 0.351, 0.9366], ["Ca", 0.2646, 0.9901, 0.6312], ["O", 0.8277, 0.9886, 0.9131], ["O", 0.3285, 0.343, 0.8145], ["Ca", 0.1776, 0.0104, 0.9382], ["O", 0.8408, 0.7905, 0.8584], ["Ca", 0.9051, 0.1782, 0.6896], ["O", 0.4874, 0.4932, 0.6126], ["Ca", 0.6156, 0.7582, 0.7929], ["O", 0.5197, 0.0036, 0.9606], ["O", 0.3302, 0.6471, 0.6077], ["O", 0.6165, 0.6738, 0.7433], ["O", 0.0703, 0.3592, 0.7685], ["Ca", 0.61, 0.2549, 0.6973], ["O", 0.2105, 0.1925, 0.7566], ["Ca", 0.3816, 0.641, 0.8846], ["O", 0.1781, 0.1598, 0.9045], ["O", 0.744, 0.2164, 0.669], ["O", 0.4803, 0.3578, 0.6761], ["O", 0.6737, 0.3351, 0.9635], ["Ca", 0.5098, 0.9814, 0.7997], ["O", 0.0712, 0.3741, 0.8244], ["Ca", 0.185, 0.6604, 0.6344], ["O", 0.8364, 0.7987, 0.7775], ["Hf", 0.8646, 0.6577, 0.8837], ["Ca", 0.5891, 0.4905, 0.8357], ["O", 0.1776, 0.3253, 0.964], ["O", 0.1213, 0.0538, 0.6548], ["O", 0.0116, 0.3692, 0.9136], ["Ca", 0.5012, 0.6796, 0.6329], ["O", 0.054, 0.1625, 0.6003], ["O", 0.3986, 0.7791, 0.6622], ["O", 0.1872, 0.7, 0.7664], ["Ca", 0.6444, 0.5006, 0.936], ["O", 0.6369, 0.5119, 0.7911], ["O", 0.4199, 0.1187, 0.7859], ["Ca", 0.1136, 0.2222, 0.798], ["O", 0.7881, 0.2265, 0.7909], ["O", 0.8877, 0.7212, 0.7236], ["O", 0.1237, 0.7917, 0.6088], ["Ca", 0.0012, 0.8634, 0.6857], ["O", 0.4052, 0.4902, 0.9139], ["Ca", 0.281, 0.1575, 0.6887], ["O", 0.322, 0.6533, 0.9619], ["O", 0.3666, 0.5852, 0.7905], ["Ca", 0.0187, 0.184, 0.933], ["O", 0.4908, 0.2804, 0.9148], ["Ca", 0.6236, 0.2969, 0.7718], ["Hf", 0.87, 0.2912, 0.7501], ["Ca", 0.3423, 0.1257, 0.829], ["O", 0.3767, 0.9389, 0.8362], ["O", 0.0504, 0.7092, 0.8187], ["Hf", 0.1871, 0.792, 0.8474], ["O", 0.6801, 0.8503, 0.9595], ["Ca", 0.0173, 0.0096, 0.8735], ["Hf", 0.7551, 0.6126, 0.7558], ["Ca", 0.4207, 0.4191, 0.7715], ["O", 0.7621, 0.4966, 0.8597], ["O", 0.1288, 0.7562, 0.6713], ["O", 0.7977, 0.1325, 0.6143], ["O", 0.8385, 0.946, 0.682], ["Ca", 0.2019, 0.2754, 0.6352], ["O", 0.6801, 0.9621, 0.8235], ["Ca", 0.9497, 0.8448, 0.8181], ["Hf", 0.5218, 0.1771, 0.9447], ["Hf", 0.8392, 0.8293, 0.9365], ["O", 0.9674, 0.0758, 0.8295], ["O", 0.9974, 0.8415, 0.9132], ["O", 0.5898, 0.4174, 0.7376], ["Hf", 0.3392, 0.4955, 0.9506], ["O", 0.3298, 0.1922, 0.6099], ["Hf", 0.2958, 0.4997, 0.8293], ["Ca", 0.6735, 0.8509, 0.8644], ["O", 0.8278, 0.4878, 0.9141], ["Ca", 0.6548, 0.2858, 0.8791], ["O", 0.3587, 0.1591, 0.9648], ["O", 0.0051, 0.4029, 0.7174], ["Ca", 0.0236, 0.4373, 0.8684], ["O", 0.6957, 0.8329, 0.612], ["O", 0.8222, 0.6788, 0.9623], ["O", 0.682, 0.2023, 0.7352], ["Ca", 0.0704, 0.6748, 0.9329], ["O", 0.5097, 0.8465, 0.7655], ["Hf", 0.3425, 0.6751, 0.7547], ["O", 0.0981, 0.4238, 0.6477], ["O", 0.2644, 0.4072, 0.8678], ["Ca", 0.8696, 0.3358, 0.6343], ["Ca", 0.0343, 0.5291, 0.7952], ["O", 0.1743, 0.8408, 0.9618], ["O", 0.463, 0.0089, 0.6107], ["Ca", 0.5879, 0.0199, 0.6451], ["Ca", 0.5125, 0.5137, 0.7095], ["O", 0.8109, 0.2348, 0.8583], ["Hf", 0.3094, 0.8582, 0.689], ["O", 0.8367, 0.1764, 0.9598], ["O", 0.0652, 0.6816, 0.882], ["O", 0.2183, 0.9523, 0.7135], ["Hf", 0.8415, 0.1593, 0.8254], ["O", 0.1585, 0.2761, 0.6951], ["O", 0.4998, 0.5028, 0.9673], ["O", 0.9178, 0.1375, 0.7355], ["O", 0.3173, 0.4868, 0.7338], ["O", 0.7226, 0.6798, 0.9085], ["Ca", 0.2439, 0.9998, 0.7575], ["Ca", 0.0407, 0.633, 0.729], ["Hf", 0.1345, 0.2931, 0.7355], ["Hf", 0.6531, 0.9761, 0.9313], ["O", 0.995, 0.9962, 0.9608], ["O", 0.4588, 0.2876, 0.8608], ["Ca", 0.1928, 0.5024, 0.6891], ["Ca", 0.8886, 0.9959, 0.6339], ["O", 0.7248, 0.3803, 0.6095], ["Hf", 0.3495, 0.3164, 0.8899], ["O", 0.2846, 0.7093, 0.716]]}, "definitions": "The barrier for holes is the channel's valence edge less the insulator's, and that for electrons is the insulator's conduction edge less the channel's. By our own rule, the glass's valence edge passes over one filled level for every 20 anions, which in oxides usually puts it 0.2 to 0.7 eV under the highest, and with nitrogen can put it further. Its conduction edge passes over up to as many empty levels that are spread over fewer than ten atoms.", "run_times": ["r²SCAN and HSE06 on the channel's crystal (4 atoms): 11 s on 16 vCPUs (Intel Xeon).", "melt, quench and vibrations of the glass with PET-MAD, 6 runs (108 atoms): 1,125 to 1,952 s each on 4 vCPUs (AMD EPYC, Intel Xeon).", "r²SCAN relaxation of the glass in the DFT code, 6 runs (108 atoms): 258 to 905 s each on 16 vCPUs (Intel Xeon).", "levels of the glass in the DFT code, once with HSE06 and twice with dielectric-dependent PBE0, 6 runs (108 atoms): 561 to 1,091 s each on 16 vCPUs (Intel Xeon).", "melt and quench of the insulator on the channel with PET-MAD, 10 runs (292 atoms): 621 to 1,936 s each on 16 vCPUs (AMD EPYC, Intel Xeon).", "r²SCAN relaxation of the stack in the DFT code, 10 runs (382 atoms): 521 to 1,952 s each on 16 vCPUs (Intel Xeon)."]}